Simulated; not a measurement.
{"formula": "C7H12ClO6P", "space_group": "P-1", "property": "spin–orbit splittings at the band edges", "method": {"name": "r²SCAN with spin–orbit coupling", "program": "dft", "known_error": "In our tests on 11 semiconductors with no atom heavier than tellurium, r²SCAN's split-off energies were typically 5% under the measured ones (in Carrier and Wei, arXiv:cond-mat/0403409), while its gaps are usually too narrow, and its spin splittings have had only one test against measurement (Sakano et al., arXiv:1205.3005)."}, "notes": ["The bands, and so the gap, were made self-consistent with spin–orbit coupling, with no atom moved.", "The crystal has an inversion, which with time reversal keeps every level twofold, so no band's spins are split.", "Coordinates of k are in the reciprocal axes of the conventional cell.", "The remaining notes are on the crystal's structure and ground state.", "In a crystal of molecules, the gap in r²SCAN+rVV10 was typically 35 to 45% narrower than by G₀W₀ in our tests."], "structure": {"cell": {"a": 7.374, "b": 8.39, "c": 8.836, "alpha": 71.25, "beta": 80.5, "gamma": 70.86}, "sites": [["C", "2i", 0.073, 0.1861, 0.0514], ["C", "2i", 0.1516, 0.9836, 0.2978], ["C", "2i", 0.1487, 0.6862, 0.3542], ["C", "2i", 0.1891, 0.1201, 0.3295], ["C", "2i", 0.2574, 0.1073, 0.4782], ["C", "2i", 0.3501, 0.3708, 0.0743], ["C", "2i", 0.3623, 0.2657, 0.6086], ["H", "2i", 0.0355, 0.7342, 0.2721], ["H", "2i", 0.0766, 0.757, 0.9791], ["H", "2i", 0.1676, 0.1765, 0.9441], ["H", "2i", 0.1111, 0.5973, 0.4659], ["H", "2i", 0.2859, 0.6218, 0.3005], ["H", "2i", 0.2425, 0.5832, 0.7261], ["H", "2i", 0.2416, 0.3192, 0.6854], ["H", "2i", 0.316, 0.4843, 0.9689], ["H", "2i", 0.33, 0.7379, 0.6558], ["H", "2i", 0.4502, 0.3548, 0.5633], ["H", "2i", 0.4115, 0.4004, 0.163], ["H", "2i", 0.4452, 0.1347, 0.674], ["P", "2i", 0.1352, 0.309, 0.1647], ["O", "2i", 0.0178, 0.5295, 0.8122], ["O", "2i", 0.0939, 0.0081, 0.1554], ["O", "2i", 0.1711, 0.8294, 0.4003], ["O", "2i", 0.2835, 0.9809, 0.5979], ["O", "2i", 0.2898, 0.259, 0.4697], ["O", "2i", 0.3642, 0.611, 0.7049], ["Cl", "2i", 0.4689, 0.8016, 0.9886]], "relaxed_in": "r²SCAN+rVV10", "starting_structure": "a measured one from the Crystallography Open Database"}, "values": {"r²SCAN_gap_without_the_coupling_eV": 4.37, "r²SCAN_gap_with_the_coupling_eV": 4.37, "valence_top_at": "near k = (0.33, 0.42, 0)", "conduction_bottom_at": "zone-boundary point k = (0.5, 0, 0)", "valence_spin_splitting_meV": 0, "valence_spin_splitting_coefficient_α_eV_Å": 0, "conduction_spin_splitting_meV": 0, "conduction_spin_splitting_coefficient_α_eV_Å": 0}, "ground_state": {"method": "r²SCAN+rVV10", "program": "dft", "energy_above_hull_meV_per_atom": 276, "magnetic_order": "none"}, "notes_on_the_results": {"notes": ["Without the coupling, neither edge is a threefold level that lies clear of the other bands, so no split-off energy is given.", "The remaining notes are on the crystal's structure and ground state.", "Its volume ends 9% smaller than in the measured structure from which it began. The calculation leaves out thermal and zero-point expansion."]}, "run_times": {"this_property": ["r²SCAN single point, 2 runs (54 atoms): 6 s (3×3×3 k-mesh) and 10 s (80 k-points) on 16 vCPUs (AMD EPYC).", "r²SCAN single point with band energies, 2 runs (54 atoms, 3×3×3 k-mesh): 12 s (bands at 52 k-points) and 56 s (bands at 94 k-points) on 16 vCPUs.", "r²SCAN+SOC single point with band energies (54 atoms, 3×3×3 k-mesh, with a search for the band edges over many further k-points): 16 s on 16 vCPUs (AMD EPYC).", "Together these used 27 vCPU-minutes."]}}